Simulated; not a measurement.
{"step": "CH2CHCHC* → CHCHCHC* + H*", "face": "Ir(111)", "about": "Part of a network of reactions for the thermal atomic layer deposition of Ir on itself. The slab was cut from the crystal at rev-vdW-DF2's lattice (a = 3.859 Å), and is 11.1 Å thick, with its lowest 67% of atoms held. In rev-vdW-DF2's tests of this slab with Cl, CO and an adatom, a finer k-mesh than the energies' moved an energy of adsorption by up to 0.02 eV (1.0%), a wider cell (where the site was the same) by 0.05 eV (2.3%), and more held layers by 0.06 eV (2.9%), where the percentages are of those energies' mean size.", "method": "Plane-wave PAW DFT in our DFT code. rev-vdW-DF2 made the structures and vibrations, from starts that learned potentials proposed, and r²SCAN+rVV10, optB88-vdW and RPBE are single points on those structures. optB88-vdW is close kin to rev-vdW-DF2, so their agreement shows little, and RPBE has no dispersion, so it binds large fragments too weakly. A star marks what is adsorbed. Each fragment is alone in its cell on a clean face, where a film that grows is crowded and rough. Energies are electronic, with no zero-point energy unless they say so. The slab is Ir96, with its lowest 64 atoms held, in a cell of 1.03 nm² by 27.5 Å, with a dipole correction. Its k-mesh is 2×2 shifted for structures and 3×3 shifted for energies, which are extrapolated from a Gaussian smearing of 0.2 eV. Each energy had a search for lower electronic states. rev-vdW-DF2's also tested for a magnet, and the other methods have spin only where it found one. Wavenumbers are with the slab held still, so by the reduced mass the stretch of a bond to one of its atoms is too low, by up to about half where that atom is much the lighter. Reactants and products are each at their lowest found, and apart, from runs that aren't among those timed here. Atoms count as bonded within 1.22 times the sum of their covalent radii plus 0.1 Å, and hollows of different stacking aren't told apart.", "search": "The learned potential PET-MAD began 18 scans and 40 guesses with the bonds half made, and refined the lowest, which it also tried at 24 other places. Another learned potential climbed from 32 copies of the lowest tops. DFT tried 3 of the lowest paths, and a lower one may exist. Moves between sites and conformers are taken to be faster than the step. One calculator jumped between all these structures, which is the likely cause of any warning on its trajectory's energy.", "known_errors": ["Against 15 barriers of small molecules on Ru, Rh, Ir and NiAl, derived from measurements (three are those of functionals that match molecular beams, one of them RPBE), the mean absolute error was 0.41 eV (46% of the mean size) in rev-vdW-DF2, 0.50 (55%) in r²SCAN+rVV10, 0.35 (39%) in optB88-vdW and 0.16 (18%) in RPBE. On average rev-vdW-DF2 put the 7 from the gas 0.56 eV (77%) too low, the 5 splittings on the surface 0.29 eV (31%) too low and the 3 recombinations 0.28 eV (22%) too high. In rev-vdW-DF2, 29 differences between them of over 0.2 eV (0.87 on average) were 58% off, and 86% had the right sign. So rev-vdW-DF2 missed our pass mark (0.2 eV and 25%, with differences under 50% off and 85% right in sign). RPBE met it. Trends between faces are barely tested. No measured case had a halogen, a precursor or a large ligand, or was on Mo or a silicide.", "A random 162 steps were searched again on PET-MAD alone, about three times as hard and from another seed. In rev-vdW-DF2 its top was over 0.1 eV lower (about 14% of a typical barrier) in 24, and that much higher in 11. Only 10 of the lower ones were converged saddles that lead to the products, and those were at most 0.5 eV lower.", "As a test of the program alone, VASP made r²SCAN+rVV10 single points on the same structures for 1099 steps of smaller fragments without spin. Its barriers differed from our DFT code's by a mean 0.004 eV (0.6% of their mean size), and by at most 0.03."], "outcome": "The top is a saddle that was converged on DFT's forces, with a negative curvature along its mode. DFT relaxations from its two sides gave the structures before and after it. Those could stop at 0.05 eV/Å, so either may be a shelf and no true minimum.", "top_above_the_reactants_eV": {"rev-vdW-DF2": 0.49, "r²SCAN+rVV10": 0.43, "optB88-vdW": 0.62, "RPBE": 0.6, "range": "0.19 eV, 36% of their mean size (0.19 eV without RPBE)"}, "reaction_energy_eV": {"rev-vdW-DF2": -0.04, "r²SCAN+rVV10": -0.13, "optB88-vdW": 0.05, "RPBE": 0.05, "range": "0.18 eV, of values near zero (0.18 eV without RPBE)", "signs": "differ"}, "rates": {"about": "By transition-state theory, at kT/h over the highest in free energy of the top and the two sides, with no tunnelling, diffusion or count of equivalent paths. Where two fragments meet, a constant is per site, and is to be multiplied by both coverages. The adsorbate's atoms vibrate harmonically on a rigid slab, with imaginary modes and those under 50 cm⁻¹ raised to that, which understates the entropy of what is loosely bound.", "°C": [200, 300, 400], "forward": {"rev-vdW-DF2_zero_point_change_to_the_top_eV": -0.15, "rev-vdW-DF2_prefactor_over_the_top_at_300_°C_per_s": "4.0e+12", "log10_rate_constant_per_s": {"rev-vdW-DF2": [9.0, 9.6, 10.1], "r²SCAN+rVV10": [9.6, 10.1, 10.6], "optB88-vdW": [7.6, 8.5, 9.2], "RPBE": [7.8, 8.7, 9.3], "range": [2.0, 1.6, 1.4], "range_without_RPBE": [2.0, 1.6, 1.4]}}, "backward": {"rev-vdW-DF2_zero_point_change_to_the_top_eV": -0.01, "rev-vdW-DF2_prefactor_over_the_top_at_300_°C_per_s": "5.8e+12", "log10_rate_constant_per_s": {"rev-vdW-DF2": [7.2, 8.2, 8.9], "r²SCAN+rVV10": [6.9, 7.9, 8.7], "optB88-vdW": [6.8, 7.9, 8.6], "RPBE": [7.1, 8.1, 8.8], "range": [0.4, 0.3, 0.3], "range_without_RPBE": [0.4, 0.3, 0.3]}}}, "in_rev-vdW-DF2": {"apart": {"CH2CHCHC*": "C to 3 Ir; C to 1 Ir (×3)", "CHCHCHC*": "C to 3 Ir; C to 1 Ir (×2); C to 2 Ir", "H*": "H to 1 Ir"}, "along_the_path": {"before": {"eV_against_the_top_on_the_structures_mesh": -0.38, "parting_C6–H8_Å": 1.09, "bonded": "C to 3 Ir; C to 1 Ir (×3)"}, "top": {"eV_against_the_top_on_the_structures_mesh": 0.0, "parting_C6–H8_Å": 1.48, "bonded": "C to 3 Ir; C to 1 Ir (×2); C to 2 Ir; H to 1 Ir"}, "after": {"eV_against_the_top_on_the_structures_mesh": -0.43, "parting_C6–H8_Å": 2.74, "bonded": "C to 3 Ir; C to 1 Ir (×2); C to 2 Ir; H to 2 Ir"}}, "at_the_top": {"bonds_to_the_slab_Å": {"C1–Ir(s)": [1.99, 2.02, 2.1], "C2–Ir(s)": [2.15], "C4–Ir(s)": [2.18], "C6–Ir(s)": [2.12, 2.17], "H8–Ir(s)": [1.67]}, "own_bonds_Å": {"C1–C2": 1.44, "C2–H3": 1.1, "C2–C4": 1.5, "C4–H5": 1.1, "C4–C6": 1.45, "C6–H7": 1.1}, "bader_charge_e": -0.47, "bader_charges_e": {"C1": -0.38, "C2": -0.06, "H3": 0.07, "C4": -0.05, "H5": 0.06, "C6": -0.22, "H7": 0.07, "H8": 0.03}, "work_function_eV": {"clean": 5.75, "with_it": 4.91}, "d_band_centre_of_the_bonded_atoms_when_clean_eV": -2.13, "largest_move_of_a_slab_atom_Å": 0.19, "wavenumbers_cm-1": "755i 243 274 342 419 465 518 532 545 615 637 810 864 927 957 1097 1139 1194 1273 1298 1889 3001 3012 3015", "structure_Å": "C1 0.00 0.00 1.27; C2 0.28 1.18 2.04; H3 -0.44 1.56 2.77; C4 1.72 1.61 2.17; H5 2.33 1.09 2.92; C6 2.13 2.94 1.80; H7 2.94 3.41 2.38; H8 1.05 3.95 1.85; Ir(s) -1.50 -0.77 0.14; Ir(s) 1.34 -0.82 0.04; Ir(s) -0.17 1.66 -0.01; Ir(s) 2.64 1.59 0.19; Ir(s) 1.24 4.00 0.19"}}, "run_times": ["a search for a fragment's poses with the learned potential PET-MAD (104 atoms): 226 s on 16 vCPUs (AMD EPYC).", "a search for a step's saddles with the learned potential PET-MAD (104 atoms): 435 s on 16 vCPUs (AMD EPYC).", "rev-vdW-DF2 search for a saddle and its ends in our DFT code, with the learned potential PET-MAD choosing the steps (104 atoms): 1,060 s on 16 vCPUs (AMD EPYC).", "rev-vdW-DF2 relaxation of a slab in our DFT code (96 atoms): 58 s on 16 vCPUs (AMD EPYC).", "rev-vdW-DF2 single point on a slab in our DFT code, with a search for lower electronic states, 3 runs (96 to 104 atoms): 30 to 665 s each on 16 vCPUs (AMD EPYC).", "r²SCAN+rVV10 single point on a slab in our DFT code, with a search for lower electronic states, 2 runs (96 to 104 atoms): 206 to 235 s each on 16 vCPUs (AMD EPYC).", "optB88-vdW single point on a slab in our DFT code, with a search for lower electronic states, 2 runs (96 to 104 atoms): 52 to 68 s each on 16 vCPUs (AMD EPYC).", "RPBE single point on a slab in our DFT code, with a search for lower electronic states, 2 runs (96 to 104 atoms): 39 to 60 s each on 16 vCPUs (AMD EPYC).", "searches for saddles and their ends with a learned potential, and not DFT (104 atoms): 15 s on one shared H100.", "rev-vdW-DF2 force constants of an adsorbate by finite differences in our DFT code, 2 runs (104 atoms): 445 to 528 s each on 16 vCPUs (AMD EPYC)."]}